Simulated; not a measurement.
{"step": "Hdmap* → dmap* + H*", "abbreviations": {"Hdmap": "1-dimethylamino-2-propanol, C5H13NO", "dmap": "1-dimethylamino-2-propoxide, C5H12NO"}, "face": "NiAl(100)", "about": "Part of a network of reactions for the thermal atomic layer deposition of NiAl on itself. The slab was cut from the crystal at rev-vdW-DF2's lattice (a = 2.881 Å), and is 8.6 Å thick, with its lowest 57% of atoms held and Al outermost. In rev-vdW-DF2 its surface energy is 26% above that of the lowest face that was tried, (110), at chemical potentials midway between those of the film's equilibria with its two neighbouring solids. In rev-vdW-DF2's tests of this slab with Cl, CO and an adatom, a finer k-mesh than the energies' moved an energy of adsorption by up to 0.02 eV (1.4%), a wider cell (where the site was the same) by 0.007 eV (0.4%), and more held layers by 0.03 eV (1.9%), where the percentages are of those energies' mean size.", "method": "Plane-wave PAW DFT in our DFT code. rev-vdW-DF2 made the structures and vibrations, from starts that learned potentials proposed, and r²SCAN+rVV10, optB88-vdW and RPBE are single points on those structures. optB88-vdW is close kin to rev-vdW-DF2, so their agreement shows little, and RPBE has no dispersion, so it binds large fragments too weakly. A star marks what is adsorbed. Each fragment is alone in its cell on a clean face, where a film that grows is crowded and rough. Energies are electronic, with no zero-point energy unless they say so. The slab is Al48Ni36, with its lowest 48 atoms held, in a cell of 1.00 nm² by 27.5 Å, with a dipole correction. Its k-mesh is 2×2 shifted for structures and 3×3 shifted for energies, which are extrapolated from a Gaussian smearing of 0.2 eV. Each energy had a search for lower electronic states. rev-vdW-DF2's also tested for a magnet, and the other methods have spin only where it found one. Wavenumbers are with the slab held still, so by the reduced mass the stretch of a bond to one of its atoms is too low, by up to about half where that atom is much the lighter. Reactants and products are each at their lowest found, and apart, from runs that aren't among those timed here. Free molecules and solids were relaxed in rev-vdW-DF2 too, in cells and meshes of their own, and each method has one cutoff for them and the slab. Atoms count as bonded within 1.22 times the sum of their covalent radii plus 0.1 Å, and hollows of different stacking aren't told apart.", "search": "The learned potential PET-MAD began 18 scans and 40 guesses with the bonds half made, and refined the lowest, which it also tried at 24 other places. Another learned potential climbed from 32 copies of the lowest tops. DFT tried 3 of the lowest paths, and a lower one may exist. Moves between sites and conformers are taken to be faster than the step. One calculator jumped between all these structures, which is the likely cause of any warning on its trajectory's energy.", "known_errors": ["Against 15 barriers of small molecules on Ru, Rh, Ir and NiAl, derived from measurements (three are those of functionals that match molecular beams, one of them RPBE), the mean absolute error was 0.41 eV (46% of the mean size) in rev-vdW-DF2, 0.50 (55%) in r²SCAN+rVV10, 0.35 (39%) in optB88-vdW and 0.16 (18%) in RPBE. On average rev-vdW-DF2 put the 7 from the gas 0.56 eV (77%) too low, the 5 splittings on the surface 0.29 eV (31%) too low and the 3 recombinations 0.28 eV (22%) too high. In rev-vdW-DF2, 29 differences between them of over 0.2 eV (0.87 on average) were 58% off, and 86% had the right sign. So rev-vdW-DF2 missed our pass mark (0.2 eV and 25%, with differences under 50% off and 85% right in sign). RPBE met it. Trends between faces are barely tested. No measured case had a halogen, a precursor or a large ligand, or was on Mo or a silicide.", "A random 162 steps were searched again on PET-MAD alone, about three times as hard and from another seed. In rev-vdW-DF2 its top was over 0.1 eV lower (about 14% of a typical barrier) in 24, and that much higher in 11. Only 10 of the lower ones were converged saddles that lead to the products, and those were at most 0.5 eV lower.", "As a test of the program alone, VASP made r²SCAN+rVV10 single points on the same structures for 1099 steps of smaller fragments without spin. Its barriers differed from our DFT code's by a mean 0.004 eV (0.6% of their mean size), and by at most 0.03."], "outcome": "The top is a saddle that was converged on DFT's forces, with a negative curvature along its mode. DFT relaxations from its two sides gave the structures before and after it. Those could stop at 0.05 eV/Å, so either may be a shelf and no true minimum.", "top_above_the_reactants_eV": {"rev-vdW-DF2": 0.12, "r²SCAN+rVV10": 0.18, "optB88-vdW": 0.1, "RPBE": 0.23, "range": "0.13 eV, 83% of their mean size (0.08 eV without RPBE)"}, "top_above_the_free_molecule_eV": {"rev-vdW-DF2": -1.5, "r²SCAN+rVV10": -1.62, "optB88-vdW": -1.6, "RPBE": -0.11, "range": "1.51 eV, 125% of their mean size (0.12 eV without RPBE)", "signs": "agree"}, "reaction_energy_eV": {"rev-vdW-DF2": -1.59, "r²SCAN+rVV10": -1.66, "optB88-vdW": -1.72, "RPBE": -1.43, "range": "0.29 eV, 18% of their mean size (0.13 eV without RPBE)", "signs": "agree"}, "rates": {"about": "By transition-state theory, at kT/h over the highest in free energy of the top and the two sides, with no tunnelling, diffusion or count of equivalent paths. Where two fragments meet, a constant is per site, and is to be multiplied by both coverages. The adsorbate's atoms vibrate harmonically on a rigid slab, with imaginary modes and those under 50 cm⁻¹ raised to that, which understates the entropy of what is loosely bound.", "°C": [200, 300, 400], "forward": {"rev-vdW-DF2_zero_point_change_to_the_top_eV": -0.17, "rev-vdW-DF2_prefactor_over_the_top_at_300_°C_per_s": "4.2e+12", "log10_rate_constant_per_s": {"rev-vdW-DF2": [13.0, 13.0, 13.0], "r²SCAN+rVV10": [12.5, 12.6, 12.6], "optB88-vdW": [13.0, 13.1, 13.1], "RPBE": [12.0, 12.1, 12.2], "range": [1.0, 1.0, 0.9], "range_without_RPBE": [0.5, 0.5, 0.5]}}, "backward": {"rev-vdW-DF2_zero_point_change_to_the_top_eV": -0.05, "rev-vdW-DF2_prefactor_over_the_top_at_300_°C_per_s": "7.2e+12", "log10_rate_constant_per_s": {"rev-vdW-DF2": [-5.0, -1.8, 0.4], "r²SCAN+rVV10": [-6.2, -2.8, -0.5], "optB88-vdW": [-6.3, -2.9, -0.4], "RPBE": [-4.3, -1.3, 0.8], "range": [2.0, 1.6, 1.3], "range_without_RPBE": [1.3, 1.1, 0.9]}}, "from_the_gas": {"about": "Of an ideal gas that is trapped at every collision, and then either leaves or takes this step, on 15 sites a nm².", "collisions_per_site_and_s_at_10_Pa": [8000.0, 7200.0, 6700.0], "log10_chance_per_collision": {"rev-vdW-DF2": [0.0, 0.0, 0.0], "r²SCAN+rVV10": [0.0, 0.0, 0.0], "optB88-vdW": [0.0, 0.0, 0.0], "RPBE": [-3.9, -4.2, -4.4], "range": [3.9, 4.2, 4.4], "range_without_RPBE": [0.0, 0.0, 0.0]}}}, "in_rev-vdW-DF2": {"apart": {"Hdmap*": "O to 1 Al; N to 1 Al", "dmap*": "O to 2 Al; N to 1 Al", "H*": "H to 1 Al"}, "along_the_path": {"before": {"eV_against_the_top_on_the_structures_mesh": -0.1, "parting_O7–H8_Å": 1.01, "bonded": "O to 1 Al; N to 1 Al"}, "top": {"eV_against_the_top_on_the_structures_mesh": 0.0, "parting_O7–H8_Å": 1.21, "bonded": "O to 1 Al; H to 1 Al; N to 1 Al"}, "after": {"eV_against_the_top_on_the_structures_mesh": -1.52, "parting_O7–H8_Å": 2.99, "bonded": "O to 1 Al; H to 1 Al; N to 1 Al"}}, "at_the_top": {"bonds_to_the_slab_Å": {"O7–Al(s)": [1.87], "H8–Al(s)": [2.0], "N12–Al(s)": [2.25]}, "own_bonds_Å": {"C1–C5": 1.52, "C5–O7": 1.44, "O7–H8": 1.21, "C5–C9": 1.52, "C9–N12": 1.5, "N12–C13": 1.49, "N12–C17": 1.49}, "bader_charge_e": -0.83, "bader_charges_e": {"C1": 0.02, "C5": 0.49, "O7": -1.25, "C9": 0.27, "N12": -1.09, "C13": 0.27, "C17": 0.26}, "work_function_eV": {"clean": 4.22, "with_it": 2.92}, "largest_move_of_a_slab_atom_Å": 0.16, "wavenumbers_cm-1": "1228i 70 78 81 125 161 181 214 224 230 294 317 342 355 376 445 487 491 526 627 804 855 898 920 972 997 1054 1068 1077 1118 1156 1160 1209 1222 1280 1303 1352 1356 1368 1382 1403 1412 1425 1425 1432 1441 1443 1454 2886 2890 2897 2908 2934 2939 2965 2976 3000 3003 3005 3027", "structure_Å": "C1 0.00 0.00 3.68; H2 -0.10 -1.09 3.73; H3 -0.82 0.39 3.06; H4 -0.10 0.41 4.70; C5 1.35 0.37 3.09; H6 2.15 -0.05 3.73; O7 1.51 -0.27 1.81; H8 2.51 -0.93 1.66; C9 1.49 1.88 3.00; H10 1.43 2.26 4.04; H11 0.65 2.31 2.44; N12 2.75 2.43 2.40; C13 2.85 3.84 2.86; H14 3.75 4.31 2.45; H15 2.90 3.86 3.97; H16 1.97 4.40 2.52; C17 3.94 1.71 2.93; H18 4.85 2.23 2.58; H19 3.92 1.72 4.04; H20 3.97 0.68 2.57; Al(s) 1.10 0.05 0.02; Al(s) 3.62 -1.60 0.14; Al(s) 2.76 2.43 0.15"}}, "notes": ["No barrier was sought between the gas and its adsorbed state."], "run_times": ["a search for a fragment's poses with the learned potential PET-MAD (104 atoms): 685 s on 16 vCPUs (AMD EPYC).", "a search for a step's saddles with the learned potential PET-MAD (104 atoms): 1,644 s on 16 vCPUs (Intel Xeon).", "rev-vdW-DF2 search for a saddle and its ends in our DFT code, with the learned potential PET-MAD choosing the steps (104 atoms): 2,957 s on 16 vCPUs (Intel Xeon).", "rev-vdW-DF2 relaxation of a slab in our DFT code (84 atoms): 53 s on 16 vCPUs (Intel Xeon).", "rev-vdW-DF2 single point on a slab in our DFT code, with a search for lower electronic states, 3 runs (84 to 104 atoms): 37 to 337 s each on 16 vCPUs (AMD EPYC, Intel Xeon).", "r²SCAN+rVV10 single point on a slab in our DFT code, with a search for lower electronic states, 2 runs (84 to 104 atoms): 130 to 467 s each on 16 vCPUs (AMD EPYC, Intel Xeon).", "optB88-vdW single point on a slab in our DFT code, with a search for lower electronic states, 2 runs (84 to 104 atoms): 53 to 73 s each on 16 vCPUs (AMD EPYC, Intel Xeon).", "RPBE single point on a slab in our DFT code, with a search for lower electronic states, 2 runs (84 to 104 atoms): 44 to 73 s each on 16 vCPUs (Intel Xeon).", "searches for saddles and their ends with a learned potential, and not DFT (104 atoms): 20 s on one shared H100.", "rev-vdW-DF2 force constants of an adsorbate by finite differences in our DFT code, 4 runs (104 atoms): 414 to 466 s each on 16 vCPUs (AMD EPYC)."]}